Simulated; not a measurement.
{"series": "Ni adatoms on Cu(110), under strain", "what_changes": "the biaxial strain", "about": "These values are gathered from the members' own records, and the series may have further members that aren't given here. A pair of members is compared in the methods that have both. The methods disagree on it if two put it in opposite orders, each by more than any stated margin, and it's otherwise too close to tell if one is within that margin. Signs are counted likewise. A percentage is null where the mean size is within the margin. Agreement between methods doesn't show that they're right.", "quantities": [{"quantity": "barrier for hopping, in any other direction, in eV", "methods_and_checks": [{"for": ["3% of biaxial compression", "1.5% of biaxial compression", "1.5% of biaxial tension", "3% of biaxial tension"], "about": "Plane-wave PAW in the DFT code. Sites and paths were searched on a learned potential that was corrected to each member's first method, and were converged in every semilocal one, while any hybrid's values are single points. A barrier for hopping is the highest saddle on the lowest route that was found from the adatom's lowest site to a copy of it, less that site's energy. On flat faces, mostly of metals, r²SCAN+rVV10's barriers have a median error of 26% against 87 measurements, which misses our mark of 20%. No strained, capped, alloyed or partly covered metal was among them."}, {"for": ["no strain"], "about": "Plane-wave PAW in the DFT code. Sites and paths were searched on a learned potential that was corrected to each member's first method, and were converged in every semilocal one, while any hybrid's values are single points. A barrier for hopping is the highest saddle on the lowest route that was found from the adatom's lowest site to a copy of it, less that site's energy. On flat faces, mostly of metals, r²SCAN+rVV10's barriers have a median error of 26% against 87 measurements, which misses our mark of 20%."}], "members": [{"member": "3% of biaxial compression", "r²SCAN+rVV10": 1.371, "PBEsol": 1.776, "RPBE": 1.421}, {"member": "1.5% of biaxial compression", "r²SCAN+rVV10": 1.435, "PBEsol": 1.814, "RPBE": 1.457}, {"member": "no strain", "r²SCAN+rVV10": 1.477, "PBEsol": 1.785, "RPBE": 1.44}, {"member": "1.5% of biaxial tension", "note": "Its own record lists a doubt, and the adatom is only metastable on the surface. A rearranged structure has an adsorption energy of -4.00 eV in r²SCAN+rVV10.", "r²SCAN+rVV10": 1.453, "PBEsol": 1.708, "RPBE": 1.392}, {"member": "3% of biaxial tension", "note": "Its own record lists a doubt, and the adatom is only metastable on the surface. A rearranged structure has an adsorption energy of -3.99 eV in r²SCAN+rVV10.", "r²SCAN+rVV10": 1.403, "PBEsol": 1.561, "RPBE": 1.294}], "agreement": {"margin": 0.02, "all methods": {"on_each_member's_sign": {"agree": 5, "disagree": 0}, "on_each_pair's_order": {"agree": 5, "disagree": 3, "too_close_to_tell": 2}}, "PBEsol against r²SCAN+rVV10": {"on_each_member's_sign": {"agree": 5, "disagree": 0}, "on_each_pair's_order": {"agree": 5, "disagree": 3, "too_close_to_tell": 2}, "mean_difference": 0.301, "mean_absolute_difference_as_percent_of_the_mean_size": 21.1, "mean_absolute_difference_in_changes_between_members_as_percent_of_their_mean_size": 235.9}, "RPBE against r²SCAN+rVV10": {"on_each_member's_sign": {"agree": 5, "disagree": 0}, "on_each_pair's_order": {"agree": 5, "disagree": 2, "too_close_to_tell": 3}, "mean_difference": -0.027, "mean_absolute_difference_as_percent_of_the_mean_size": 3.9, "mean_absolute_difference_in_changes_between_members_as_percent_of_their_mean_size": 153.1}}}, {"quantity": "barrier for exchange with a surface atom, in eV", "methods_and_checks": [{"for": ["3% of biaxial compression", "1.5% of biaxial compression", "1.5% of biaxial tension", "3% of biaxial tension"], "about": "Plane-wave PAW in the DFT code. Sites and paths were searched on a learned potential that was corrected to each member's first method, and were converged in every semilocal one, while any hybrid's values are single points. In an exchange the adatom takes a surface atom's place, and that atom becomes the adatom. On flat faces, mostly of metals, r²SCAN+rVV10's barriers have a median error of 26% against 87 measurements, which misses our mark of 20%. No strained, capped, alloyed or partly covered metal was among them."}, {"for": ["no strain"], "about": "Plane-wave PAW in the DFT code. Sites and paths were searched on a learned potential that was corrected to each member's first method, and were converged in every semilocal one, while any hybrid's values are single points. In an exchange the adatom takes a surface atom's place, and that atom becomes the adatom. On flat faces, mostly of metals, r²SCAN+rVV10's barriers have a median error of 26% against 87 measurements, which misses our mark of 20%."}], "members": [{"member": "3% of biaxial compression", "r²SCAN+rVV10": 0.198, "PBEsol": 0.217, "RPBE": 0.171}, {"member": "1.5% of biaxial compression", "r²SCAN+rVV10": 0.286, "PBEsol": 0.308, "RPBE": 0.245}, {"member": "no strain", "r²SCAN+rVV10": 0.344, "PBEsol": 0.361, "RPBE": 0.293}, {"member": "1.5% of biaxial tension", "note": "Its own record lists a doubt, and the adatom is only metastable on the surface. A rearranged structure has an adsorption energy of -4.00 eV in r²SCAN+rVV10.", "r²SCAN+rVV10": 0.373, "PBEsol": 0.387, "RPBE": 0.316}, {"member": "3% of biaxial tension", "note": "Its own record lists a doubt, and the adatom is only metastable on the surface. A rearranged structure has an adsorption energy of -3.99 eV in r²SCAN+rVV10.", "r²SCAN+rVV10": 0.373, "PBEsol": 0.38, "RPBE": 0.314}], "agreement": {"margin": 0.02, "all methods": {"on_each_member's_sign": {"agree": 5, "disagree": 0}, "on_each_pair's_order": {"agree": 8, "disagree": 0, "too_close_to_tell": 2}}, "PBEsol against r²SCAN+rVV10": {"on_each_member's_sign": {"agree": 5, "disagree": 0}, "on_each_pair's_order": {"agree": 8, "disagree": 0, "too_close_to_tell": 2}, "mean_difference": 0.0158, "mean_absolute_difference_as_percent_of_the_mean_size": 5.0, "mean_absolute_difference_in_changes_between_members_as_percent_of_their_mean_size": 8.0}, "RPBE against r²SCAN+rVV10": {"on_each_member's_sign": {"agree": 5, "disagree": 0}, "on_each_pair's_order": {"agree": 9, "disagree": 0, "too_close_to_tell": 1}, "mean_difference": -0.047, "mean_absolute_difference_as_percent_of_the_mean_size": 14.9, "mean_absolute_difference_in_changes_between_members_as_percent_of_their_mean_size": 18.3}}}, {"quantity": "adsorption energy, in eV", "methods_and_checks": ["Plane-wave PAW in the DFT code. Sites and paths were searched on a learned potential that was corrected to each member's first method, and were converged in every semilocal one, while any hybrid's values are single points. An adsorption energy is from the clean slab and the free atom, and is negative where the atom binds. Against 26 measured adsorption energies of metal atoms, nearly all on metals, r²SCAN+rVV10's median error is 26% (0.53 eV; always guessing the measured median gives 15%), and it binds too strongly in 21. That misses our mark of 10%."], "members": [{"member": "3% of biaxial compression", "r²SCAN+rVV10": -3.805, "PBEsol": -4.509, "RPBE": -3.321}, {"member": "1.5% of biaxial compression", "r²SCAN+rVV10": -3.771, "PBEsol": -4.481, "RPBE": -3.297}, {"member": "no strain", "r²SCAN+rVV10": -3.804, "PBEsol": -4.474, "RPBE": -3.278}, {"member": "1.5% of biaxial tension", "note": "Its own record lists a doubt, and the adatom is only metastable on the surface. A rearranged structure has an adsorption energy of -4.00 eV in r²SCAN+rVV10.", "r²SCAN+rVV10": -3.817, "PBEsol": -4.462, "RPBE": -3.273}, {"member": "3% of biaxial tension", "note": "Its own record lists a doubt, and the adatom is only metastable on the surface. A rearranged structure has an adsorption energy of -3.99 eV in r²SCAN+rVV10.", "r²SCAN+rVV10": -3.827, "PBEsol": -4.453, "RPBE": -3.282}], "agreement": {"margin": 0.02, "all methods": {"on_each_member's_sign": {"agree": 5, "disagree": 0}, "on_each_pair's_order": {"agree": 1, "disagree": 4, "too_close_to_tell": 5}}, "PBEsol against r²SCAN+rVV10": {"on_each_member's_sign": {"agree": 5, "disagree": 0}, "on_each_pair's_order": {"agree": 1, "disagree": 3, "too_close_to_tell": 6}, "mean_difference": -0.671, "mean_absolute_difference_as_percent_of_the_mean_size": 17.6, "mean_absolute_difference_in_changes_between_members_as_percent_of_their_mean_size": 181.6}, "RPBE against r²SCAN+rVV10": {"on_each_member's_sign": {"agree": 5, "disagree": 0}, "on_each_pair's_order": {"agree": 1, "disagree": 2, "too_close_to_tell": 7}, "mean_difference": 0.515, "mean_absolute_difference_as_percent_of_the_mean_size": 13.5, "mean_absolute_difference_in_changes_between_members_as_percent_of_their_mean_size": 161.6}}}, {"quantity": "barrier for hopping, in the easiest direction, in eV", "methods_and_checks": [{"for": ["no strain"], "about": "Plane-wave PAW in the DFT code. Sites and paths were searched on a learned potential that was corrected to each member's first method, and were converged in every semilocal one, while any hybrid's values are single points. A barrier for hopping is the highest saddle on the lowest route that was found from the adatom's lowest site to a copy of it, less that site's energy. On flat faces, mostly of metals, r²SCAN+rVV10's barriers have a median error of 26% against 87 measurements, which misses our mark of 20%."}, {"for": ["1.5% of biaxial tension", "3% of biaxial tension"], "about": "Plane-wave PAW in the DFT code. Sites and paths were searched on a learned potential that was corrected to each member's first method, and were converged in every semilocal one, while any hybrid's values are single points. A barrier for hopping is the highest saddle on the lowest route that was found from the adatom's lowest site to a copy of it, less that site's energy. On flat faces, mostly of metals, r²SCAN+rVV10's barriers have a median error of 26% against 87 measurements, which misses our mark of 20%. No strained, capped, alloyed or partly covered metal was among them."}], "members": [{"member": "no strain", "r²SCAN+rVV10": 0.325, "PBEsol": 0.375, "RPBE": 0.315}, {"member": "1.5% of biaxial tension", "note": "Its own record lists a doubt, and the adatom is only metastable on the surface. A rearranged structure has an adsorption energy of -4.00 eV in r²SCAN+rVV10.", "r²SCAN+rVV10": 0.308, "PBEsol": 0.358, "RPBE": 0.3}, {"member": "3% of biaxial tension", "note": "Its own record lists a doubt, and the adatom is only metastable on the surface. A rearranged structure has an adsorption energy of -3.99 eV in r²SCAN+rVV10.", "r²SCAN+rVV10": 0.284, "PBEsol": 0.33, "RPBE": 0.275}], "agreement": {"margin": 0.02, "all methods": {"on_each_member's_sign": {"agree": 3, "disagree": 0}, "on_each_pair's_order": {"agree": 2, "disagree": 0, "too_close_to_tell": 1}}, "PBEsol against r²SCAN+rVV10": {"on_each_member's_sign": {"agree": 3, "disagree": 0}, "on_each_pair's_order": {"agree": 2, "disagree": 0, "too_close_to_tell": 1}, "mean_difference": 0.0487, "mean_absolute_difference_as_percent_of_the_mean_size": 15.9, "mean_absolute_difference_in_changes_between_members_as_percent_of_their_mean_size": 9.8}, "RPBE against r²SCAN+rVV10": {"on_each_member's_sign": {"agree": 3, "disagree": 0}, "on_each_pair's_order": {"agree": 2, "disagree": 0, "too_close_to_tell": 1}, "mean_difference": -0.009, "mean_absolute_difference_as_percent_of_the_mean_size": 2.9, "mean_absolute_difference_in_changes_between_members_as_percent_of_their_mean_size": 4.9}}}]}